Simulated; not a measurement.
{"formula": "V4Fe4Ir5", "space_group": "I4/m", "property": "electric field gradients and quadrupole couplings", "method": {"name": "r²SCAN", "program": "dft", "known_error": "These runs use the DFT code's usual PAW data, as the ground state did."}, "notes": ["The gradients are for atoms at rest. Vzz is the tensor's principal value of largest size. A coupling is the size of eQVzz/h, for the isotope's tabulated quadrupole moment Q (Stone, IAEA, INDC(NDS)-0833, 2021). A site's number counts its element's sites in the structure's order.", "Spin–orbit coupling is left out, which can move the gradients at and beside Ir. In our tests it moved some heavy elements' by next to nothing, and Bi's in Bi₂Se₃ by over half.", "The gradients are those of the magnetic state, whose order, uneven filling of the orbitals or slight distortion can give a site a gradient or an asymmetry that the structure's symmetry forbids. Where it makes a site's atoms differ, the largest is given. An NQR line leaves out the hyperfine field of that order, which would split it.", "The remaining notes are on the crystal's structure and ground state.", "r²SCAN puts the magnetic metals Cr, Fe and Co too low in energy beside many of their compounds, so one that has been made can seem unstable, most of all where that element is among its competing phases.", "r²SCAN can give a metal moments that are too large, or that the real one lacks, and can choose the wrong order."], "caution": "Some of these results are doubtful; see the notes after them.", "values": {"sites": {"V": {"Vzz_1e21_V_per_m2": -1.75, "asymmetry": 0.55, "isotope": "51V", "quadrupole_coupling_size_MHz": 2.2, "highest_NQR_line_MHz": 0.457}, "Fe": {"Vzz_1e21_V_per_m2": 3.24, "asymmetry": 0.35}, "Ir1": {"Vzz_1e21_V_per_m2": 0.47, "asymmetry": 0.0, "Vzz_axis": "along c", "isotope": "191Ir", "quadrupole_coupling_size_MHz": 9.29, "highest_NQR_line_MHz": 4.64}, "Ir2": {"Vzz_1e21_V_per_m2": -0.74, "asymmetry": 0.38, "Vzz_axis": "at right angles to c", "isotope": "191Ir", "quadrupole_coupling_size_MHz": 14.6, "highest_NQR_line_MHz": 7.45}}}, "structure": {"cell": {"a": 9.575, "c": 3.799}, "sites": [["V", "8h", 0.1356, 0.2358, 0], ["Fe", "8h", 0.083, 0.6092, 0], ["Ir", "2a", 0, 0, 0], ["Ir", "8h", 0.3039, 0.4435, 0]], "relaxed_in": "r²SCAN", "starting_structure": "a calculated one from the Alexandria database"}, "ground_state": {"method": "r²SCAN", "program": "dft", "energy_above_hull_meV_per_atom": 115, "magnetic_order": "ferrimagnetic"}, "notes_on_the_results": {"notes": ["At Ir1, a coarser mesh of k-points changes the gradient by 9%.", "By Löwdin's projections in the DFT code, Ir1's d orbitals hold 7.98 electrons, and dxy + dx²−y² − (dxz + dyz)/2 − dz² is +0.08, with z along the axis of Vzz; Ir2's d orbitals hold 7.99 electrons, and dxy + dx²−y² − (dxz + dyz)/2 − dz² is +0.04, with z along the axis of Vzz. These counts move charge from anions to cations, so they compare only between sites with like neighbours, and to about 0.03 electron. A positive imbalance makes Vzz more positive, but uneven p orbitals, which aren't counted, often outweigh it.", "The gradient at Ir1 and Ir2 is less sure than the known error says.", "At V and Fe, a coarser mesh of k-points may change the gradient by up to a quarter, or by 0.04 × 10²¹ V/m² where it is small.", "The remaining notes are on the crystal's structure and ground state.", "The search of magnetic orders also led to another form, with space group C2/m and 13.40 Å³ per atom, which is 4 meV per atom lower."]}, "run_times": {"this_property": ["r²SCAN single point with electric field gradients (13 atoms, 1,296 k-points, spin-polarised): 72 s on 16 vCPUs (Intel Xeon).", "r²SCAN single point with electric field gradients on a coarser k-mesh as a check (13 atoms, 648 k-points, spin-polarised): 3.2 min on 16 vCPUs (Intel Xeon).", "r²SCAN single point (13 atoms, 648 k-points, spin-polarised): 29 s on 16 vCPUs (AMD EPYC).", "Together these used 78 vCPU-minutes."]}}